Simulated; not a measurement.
{"formula": "SrCaSn6", "space_group": "P4/mmm", "property": "Bader charges", "method": {"name": "r²SCAN, with Bader's analysis of the density", "program": "our DFT code", "known_error": "In our tests on over 100 crystals, our DFT code's and VASP's mean charges of an element differed by 0.01 e in the median, and by about 0.3 e at most, in perchlorates, where our DFT code's match a calculation with all the electrons."}, "notes": ["A Bader charge is not an oxidation state: in a salt it's usually smaller, and in an alloy it also counts how the atoms share the space.", "Our own script averages the atoms' charges, and gives any maximum of the density on a bond between two like atoms of a non-metal or metalloid to those atoms.", "Electrons between the atoms, as in an electride, count as an atom's unless the density has a maximum there.", "The values leave out spin–orbit coupling.", "The remaining notes are on the crystal's structure and ground state.", "r²SCAN puts grey tin, the reference for Sn, about 0.1 eV per atom too far below white tin, the metal (against the real difference in Mehl et al., arXiv:2010.07168). So a metal's formation energy can be about 0.1 eV too high for each Sn atom, as our fit to measured intermetallics also finds, with a wide scatter. That changes its energy above the hull only where elemental Sn is a competing phase."], "structure": {"cell": {"a": 4.802, "c": 9.557}, "sites": [["Sr", "1a", 0, 0, 0], ["Ca", "1b", 0, 0, 0.5], ["Sn", "1c", 0.5, 0.5, 0], ["Sn", "1d", 0.5, 0.5, 0.5], ["Sn", "4i", 0, 0.5, 0.2561]], "relaxed_in": "r²SCAN", "starting_structure": "a calculated one from the Alexandria database"}, "values": {"mean_charges_e": {"Sr": 1.28, "Ca": 1.33, "Sn": -0.44}, "mean_basin_volumes_Å3": {"Sr": 18.8, "Ca": 14.5, "Sn": 31.2}}, "ground_state": {"method": "r²SCAN", "program": "our DFT code", "energy_above_hull_meV_per_atom": 69, "magnetic_order": "none"}, "run_times": {"this_property": ["Our DFT code, r²SCAN single point with Bader charges (8 atoms, 400 k-points): 21 s on 4 vCPUs (AMD EPYC)."]}}